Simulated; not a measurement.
{"formula": "MnGeAs2", "space_group": "I-42d", "property": "a calculation that gave no result", "of": "the paramagnet's gap, local moment and mass enhancement, from its frontier d bands alone", "method": {"name": "DMFT on the frontier bands, starting from the crystal as relaxed in r²SCAN", "program": "Quantum ESPRESSO 7.5", "settings": {"bands": "r2scan", "kelvin": 600}, "in_general": "Dynamical mean-field theory, by quantum Monte Carlo without magnetic order, on only the r²SCAN d bands at the Fermi level, which must stand apart. U and J come from the constrained RPA, raised by 15% (PBEsol's by 30%) where only some d orbitals count. Only density–density terms are kept. Correlations between atoms, spin–orbit coupling and other bands, which may narrow a gap, are left out. Quantum ESPRESSO gives the bands, our DFT code U and J, w2dynamics the impurity's solution, and TRIQS the lattice sums. Our own scripts choose the bands, run the loop, fit the self-energy, and derive gaps, masses and γ."}, "notes": ["Its times may leave out other runs that it had begun."], "structure": {"cell": {"a": 5.823, "c": 11.066}, "sites": [["Mn", "4a", 0, 0, 0], ["Ge", "4b", 0, 0, 0.5], ["As", "8d", 0.2619, 0.25, 0.125]], "relaxed_in": "r²SCAN", "starting_structure": "a calculated one from the Alexandria database"}, "notes_on_the_results": {"notes": ["In r²SCAN without spin, other bands cross Mn's d bands or pass the Fermi level beside them, and this tool doesn't disentangle bands, so neither some of the d orbitals nor all five can be treated alone. Its states at the Fermi level are mostly of four d orbitals. Bands from beneath, largely Mn's other d states, cross or mix with their bands in 50% of the zone, about 0.2 eV below the Fermi level. Bands from above, with little of Mn's d character, cross or mix with their bands in 1% of the zone, about 0.8 eV above the Fermi level. Bands from above, with little of Mn's d character, cross or mix with all five orbitals' bands in 1% of the zone."]}, "run_times": {"this_calculation": ["Quantum ESPRESSO, r²SCAN ground state and orbital-projected bands (8 atoms): 4.1 min on 16 vCPUs (Intel Xeon)."]}}